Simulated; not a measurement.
{"formula": "K2UO2(C2O4)(SO4)·3H2O", "space_group": "P-1", "property": "spin–orbit splittings at the band edges", "method": {"name": "r²SCAN with spin–orbit coupling", "program": "dft", "known_error": "In our tests on 11 semiconductors with no atom heavier than tellurium, r²SCAN's split-off energies were typically 5% under the measured ones (in Carrier and Wei, arXiv:cond-mat/0403409), while its gaps are usually too narrow, and its spin splittings have had only one test against measurement (Sakano et al., arXiv:1205.3005)."}, "notes": ["The bands, and so the gap, were made self-consistent with spin–orbit coupling, with no atom moved.", "The crystal has an inversion, which with time reversal keeps every level twofold, so no band's spins are split.", "Coordinates of k are in the reciprocal axes of the conventional cell.", "The remaining notes are on the crystal's structure and ground state.", "In our tests on UO₂, CeO₂ and CeF₃, the gap in r²SCAN+U was about 1 to 3 eV too narrow (against the measured gaps in Chen and Kaltsoyannis, J. Phys. Chem. C 126, 11426, 2022; Lukens et al., Chemical Science, 2023; and Itoh et al., Journal of Luminescence, 2009).", "With spin–orbit coupling a gap in r²SCAN+U is usually too narrow, so it needn't be nearer the real one than the gap without."], "structure": {"cell": {"a": 5.767, "b": 9.521, "c": 11.844, "alpha": 89.15, "beta": 85.33, "gamma": 82.14}, "sites": [["K", "2i", 0.2067, 0.3519, 0.0729], ["K", "2i", 0.2455, 0.9845, 0.8577], ["U", "2i", 0.2268, 0.7663, 0.3976], ["H", "2i", -0.0152, 0.2323, 0.3079], ["H", "2i", 0.1653, 0.4462, 0.7755], ["H", "2i", 0.1878, 0.1125, 0.2829], ["H", "2i", 0.3483, 0.643, 0.7977], ["H", "2i", 0.372, 0.4388, 0.8529], ["H", "2i", 0.5528, 0.2633, 0.2973], ["C", "2i", 0.0305, 0.5179, 0.5597], ["C", "2i", 0.5003, 0.9601, 0.5566], ["S", "2i", 0.2667, 0.7696, 0.094], ["O", "2i", 0.0292, 0.562, 0.3614], ["O", "2i", 0.0472, 0.13, 0.5636], ["O", "2i", 0.0567, 0.1671, 0.2492], ["O", "2i", 0.0731, 0.8081, 0.0219], ["O", "2i", 0.1341, 0.6245, 0.5679], ["O", "2i", 0.1661, 0.8136, 0.2146], ["O", "2i", 0.212, 0.4851, 0.8439], ["O", "2i", 0.3452, 0.6161, 0.0949], ["O", "2i", 0.4134, 0.8466, 0.5611], ["O", "2i", 0.4116, 0.9849, 0.3641], ["O", "2i", 0.4523, 0.715, 0.7826], ["O", "2i", 0.463, 0.849, 0.0632], ["O", "2i", 0.5013, 0.3396, 0.6387]], "relaxed_in": "r²SCAN+U (U = 1 eV on uranium)", "starting_structure": "a measured one from the Crystallography Open Database"}, "values": {"r²SCAN_gap_without_the_coupling_eV": 2.05, "r²SCAN_gap_with_the_coupling_eV": 1.83, "valence_top_at": "near k = (0, 0.5, 0.33)", "conduction_bottom_at": "near k = (0.46, 0.54, 0)", "valence_spin_splitting_meV": 0, "valence_spin_splitting_coefficient_α_eV_Å": 0, "conduction_spin_splitting_meV": 0, "conduction_spin_splitting_coefficient_α_eV_Å": 0}, "ground_state": {"method": "r²SCAN+U", "program": "dft", "energy_above_hull_meV_per_atom": 33, "magnetic_order": "none"}, "notes_on_the_results": {"notes": ["Without the coupling, neither edge is a threefold level that lies clear of the other bands, so no split-off energy is given."]}, "run_times": {"this_property": ["r²SCAN single point, 2 runs (50 atoms): 24 s (16 k-points) and 33 s (72 k-points) on 16 vCPUs (Intel Xeon).", "r²SCAN single point with band energies, 2 runs (50 atoms, 16 k-points): 47 s (bands at 31 k-points) and 65 s (bands at 90 k-points) on 16 vCPUs (Intel Xeon).", "r²SCAN+SOC single point with band energies (50 atoms, 16 k-points, with a search for the band edges over many further k-points): 56 s on 16 vCPUs (Intel Xeon).", "Together these used 60 vCPU-minutes."]}}